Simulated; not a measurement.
{"title": "Selective deposition: a molecule's loss from a full layer of Hhfac [hexafluoroacetylacetone (enol)] on bare Mo(110), by H₂ [hydrogen]", "notation": "A star marks what is bound to the surface. Where an atom or a bond is called the face's, it may be the layer's.", "scope": "Only a few sorts of loss were searched, and “the by-product” is whatever leaves the layer. The co-reactant has to react within the layer. Any that splits elsewhere on the metal and diffuses in is left out. No other isomer of what leaves was searched.", "series": [{"series": "Selective deposition: a molecule's loss from a layer of Hhfac [hexafluoroacetylacetone (enol)] on each surface, by H₂ [hydrogen]", "what_changes": "the surface"}, {"series": "Selective deposition: a molecule's loss from a layer of each inhibitor on bare Mo(110), by H₂ [hydrogen]", "what_changes": "the inhibitor"}, {"series": "Selective deposition: a molecule's loss from a layer of Hhfac [hexafluoroacetylacetone (enol)] on bare Mo(110), by each co-reactant", "what_changes": "the co-reactant"}], "method": {"slab": "The slab was cut from the bulk crystal, with 4 atomic layers. The lowest 2 are held at the bulk's places. Its pattern was then repeated in a wider cell. It carries a layer of C₅HO₂F₆ from Hhfac, held by C–Mo, O–Mo and F–Mo bonds (Hhfac → C₅HO₂F₆* + ½ H₂), with 4 in the cell, or 2.6 per nm². Learned potentials proposed that packing, and it's full by our own criterion. For each sort of loss up to three molecules were tried, from the half that the potential finds better held (or the nearest pairs, for a disulfide), and the easiest is given. A weaker one may go sooner, and the last ones later. For this record DFT relaxed all but the 44 held atoms of the slab's 144 (Mo₈₈C₂₀H₄O₈F₂₄), in a periodic cell of 12.96 by 13.34 Å at 117° (1.54 nm²) that is 27.5 Å high.", "dft": "Plane-wave PAW DFT, with a cutoff of 570 eV (around which the plane waves fade out), a 2×2 mesh of k-points shifted from Γ by 0.5 and 0.5 of a step, Gaussian smearing of 0.2 eV and a dipole correction. Each gas is one molecule in a box, at the same cutoff. Structures were converged on r²SCAN+rVV10's own forces, to 0.03 eV/Å unless a doubt says otherwise, by our optimiser, in which a learned potential only chooses the next point. Each energy is then a single point with a search for lower electronic states, magnetic ones included. The values in optB88-vdW, rev-vdW-DF2 and RPBE are such single points on r²SCAN+rVV10's structures, and not those methods' own minima or saddles. RPBE has no dispersion term, so can put a state that dispersion binds, as it does a large adsorbed molecule, far too high.", "search_for_poses": "The bound state is the lowest unreacted one that the searches for reactions met, so only places near the reacting sites were tried.", "search_for_reactions": "The sorts of reaction were chosen by rule, from the molecule's groups and the face's sites. Each was searched with the potential PET-MAD (PET-MAD-S 1.6, learned from r²SCAN without spin), with D3(BJ) added, from many docked starts at a few sites of each kind, by climbing from half-made bonds and by driving them. DFT followed the likeliest paths of the likeliest sorts, going by their tops and by how firmly their products are held. A product is its own path's, and a lower one may lie at another site. A saddle has a negative curvature in DFT, and was followed down on both sides. No barrier was searched for between the gas, the bound state and a path's own start. A lower path, or another reaction altogether, may exist.", "warnings": "The optimiser's points go through the program's interface for dynamics, which can warn of a trajectory's energy whenever the search jumps to an unrelated structure. A real change of electronic state at a given structure shows against its single point, and is then listed as a doubt.", "states": "All of these are r²SCAN+rVV10's, unless a key names another method. An atom's number is its place in the cell, and a bonded neighbour is any atom within about 1.3 times the sum of the covalent radii, which at a saddle can be a mere contact. Energies count from the surface before the step, with any arriving gas far away. An imaginary wavenumber is from DFT's curvature along a direction that the optimiser's model gave, so its size is a lower limit. Where a molecule has no bound empty level, its LUMO is a state of its box. A d band's centre is taken from 10 eV below the Fermi level to 5 eV above. The dipole is the whole cell's, and is positive where its positive end is on top. Lists of vibrations hold the other atoms still, and so can give a smaller imaginary one. Positions are those of the molecule and the atoms that hold it, with the vacuum along +z."}, "known_errors": ["This method's transition states missed our check against measurements: r²SCAN+rVV10 put 18 of 19, mostly of small molecules on silicon and metals, lower against the gas than experiments do, and was off by 0.38 eV on average (76% of their mean size, or 3.7 decades in a rate at 250 °C), and rev-vdW-DF2 by 0.30 eV (59%). A second check judged r²SCAN+rVV10's mean errors by pass marks that we fixed beforehand. Its measurements are mostly of small molecules, and its desorptions mostly of weakly bound ones, near 200 K. The 55 free-energy barriers to desorption from metals were 22% off, mostly too high, which passes, but is no better than guessing one value for all (rev-vdW-DF2 was 30% off, mostly too low, and misses). Without Au and Ag r²SCAN+rVV10's error is 32%, which would miss. The 31 on bare oxides and graphite were 18% off, which passes (rev-vdW-DF2 was 29% off, and misses). The 20 prefactors of desorption were 1.5 decades off, mostly too high, which only just passes, but is no better than guessing one value for all. The 16 free-energy barriers to a first reaction on metals were 26% off, mostly too low, which misses (rev-vdW-DF2 was 26% off, mostly too low, and misses). The 14 free-energy barriers to a layer's decomposition on metals were 51% off, mostly too high, which misses, and is no better than guessing one value for all (rev-vdW-DF2 was 50% off, and misses). The worst was four times too high, in a perfect layer that left its fragments no free site, and 3 more layers gave no value. The 10 chances that a precursor reacts at a collision were 4.2 decades off, too high in 8, which misses, and is no better than guessing one value for all (rev-vdW-DF2 was 4.0 decades off, too high in 8, and misses). About half of those references are our estimates from the dose that saturates a face, whereas the calculation is for its best site. The 12 chances that H₂ or CH₄ reacts at a collision with a metal were 1.6 decades off, too high in 12, which passes (rev-vdW-DF2 was 1.0 decades off, too high in 10, and passes). The 43 full layers' densities were 27% off, which misses. On metals the outcome was right for 42 of 43 molecules that react on heating, and 18 of 27 that leave whole, which misses. Another 5 of its slowest cases hadn't ended. No rate was checked for a precursor of Mo, Ru or Hf, on a native oxide, or for any precursor on a layer.", "Outside the rates, energies are electronic ones, extrapolated to no smearing, with no zero-point, thermal or entropy terms and no spin–orbit coupling. They hold for this slab and coverage, and the slab's size wasn't varied for this case.", "The layer is one small, perfect patch, and its neighbours' rearranging adds noise to every energy. A molecule beside a gap, a step or an earlier loss may go much sooner. One that has made further bonds to the face or to its neighbours, which this layer leaves out, may go much later.", "These are calculated steps on ideal slabs, and no forecast of whether or where a film grows, even where the methods agree. A rule that we built on such steps called 22 of 50 published cases of selective deposition rightly (44%), where always saying “no selectivity” gets 25."], "doubts": ["Some of these results are doubtful; see the notes after them."], "binding": {"value": {"quantity": "adsorption energy, which is negative where it binds. With its sign turned it's the barrier to desorption, if none lies in the way of adsorption", "eV": {"r²SCAN+rVV10": -0.49, "optB88-vdW": -0.3, "rev-vdW-DF2": -0.35, "RPBE": 0.01}, "agreement": "The slab's 3 methods with dispersion agree on the sign, and span 0.19 eV, or 39% of r²SCAN+rVV10's value."}, "held_by": "2 bonds between its H and the face's Mo", "shortest_distances_Å": {"its H to the face's Mo": 1.89}, "its_most_stretched_bond": "H–H, by 15%", "states": {"the surface alone": {"bonded_neighbours_Å": {"Mo77": "10 Mo at 2.60 to 3.18"}, "bader_charges_e": {"Mo77": -0.02}, "work_function_eV": 5.13, "d_band_centres_from_the_fermi_level_eV": {"Mo77": -0.38}, "dipole_e_Å": -0.25}, "the free molecule": {"bonded_neighbours_Å": {"H145": "H146 0.74", "H146": "H145 0.74"}, "bader_charges_e": {"H145": 0.0, "H146": 0.0}, "homo_lumo_gap_eV": {"r²SCAN+rVV10": 10.91}}, "the bound molecule": {"bonded_neighbours_Å": {"Mo77": "H145 1.89, H146 1.90, 10 Mo at 2.65 to 3.20", "H145": "H146 0.86, Mo77 1.89", "H146": "H145 0.86, Mo77 1.90"}, "bader_charges_e": {"Mo77": 0.09, "H145": -0.07, "H146": -0.05, "sum over the atoms from the gas": -0.12}, "work_function_eV": 5.14, "dipole_e_Å": -0.26}}, "vibrations": {"method": "r²SCAN+rVV10, harmonic, with imaginary wavenumbers written as negative", "moving_atoms": "H2", "zero_point_energy_less_the_reactants_eV": 0.12, "wavenumbers_per_cm": [2717, 1549, 864, 570, 414, 230]}, "positions_Å": "Mo77 4.97 -1.59 12.57; H145 4.73 -1.79 14.43; H146 5.05 -1.00 14.37"}, "reactions": [{"sort": "the group's replacement by the co-reactant", "equation": "C₅HF₆O₂* + H₂ → Hhfac + H*", "reacting_bonds": {"where_the_path's_search_began": "at a Mo atom bonded to ten Mo and one O, for the first molecule that was tried", "bonds_to_form": ["H146–O107"], "bonds_to_break": ["H145–H146"], "pairs_that_the_search_drew_together": ["H145–Mo76"], "bonds_free_to_break_or_stay": ["O103–Mo67", "O103–Mo75", "C104–Mo84", "C105–Mo71", "C105–Mo84", "C106–Mo71", "O107–Mo75", "O107–Mo76", "F115–Mo83"]}, "outcome": "Two saddles were found on the path.", "values": [{"quantity": "barrier, from the bound molecule to the highest saddle", "eV": {"r²SCAN+rVV10": 1.3, "optB88-vdW": 1.32, "rev-vdW-DF2": 1.28, "RPBE": 1.23}, "agreement": "The slab's 3 methods with dispersion span 0.04 eV, or 3% of r²SCAN+rVV10's value."}, {"quantity": "energy of the highest saddle, from the reactants apart", "eV": {"r²SCAN+rVV10": 0.81, "optB88-vdW": 1.02, "rev-vdW-DF2": 0.92, "RPBE": 1.24}, "agreement": "The slab's 3 methods with dispersion agree on the sign, and span 0.21 eV, or 26% of r²SCAN+rVV10's value. RPBE, without dispersion, has the same sign as r²SCAN+rVV10."}, {"quantity": "largest rise to a saddle on the path itself, between the two states that give it in r²SCAN+rVV10", "definition": "The energy of saddle 2 less that of intermediate 1. It's the path's largest rise from a minimum to a later saddle.", "eV": {"r²SCAN+rVV10": 2.18, "optB88-vdW": 2.12, "rev-vdW-DF2": 2.09, "RPBE": 2.12}, "agreement": "The slab's 3 methods with dispersion span 0.09 eV, or 4% of r²SCAN+rVV10's value."}, {"quantity": "reaction energy with all the products on the surface, from the reactants apart", "eV": {"r²SCAN+rVV10": -0.2, "optB88-vdW": 0.05, "rev-vdW-DF2": -0.03, "RPBE": 0.31}, "agreement": "The slab's 3 methods with dispersion disagree on the sign, and span 0.25 eV, or 125% of r²SCAN+rVV10's value. RPBE, without dispersion, has the opposite sign to r²SCAN+rVV10."}, {"quantity": "reaction energy with the by-product in the gas, from the reactants apart", "eV": {"r²SCAN+rVV10": 3.07, "optB88-vdW": 2.83, "rev-vdW-DF2": 2.56, "RPBE": -0.29}, "agreement": "The slab's 3 methods with dispersion agree on the sign, and span 0.51 eV, or 17% of r²SCAN+rVV10's value. RPBE, without dispersion, has the opposite sign to r²SCAN+rVV10."}, {"quantity": "desorption energy of the by-product, which includes the surface's relaxation afterwards, with no barrier searched for", "eV": {"r²SCAN+rVV10": 3.27, "optB88-vdW": 2.78, "rev-vdW-DF2": 2.59, "RPBE": -0.59}, "agreement": "The slab's 3 methods with dispersion agree on the sign, and span 0.68 eV, or 21% of r²SCAN+rVV10's value. RPBE, without dispersion, has the opposite sign to r²SCAN+rVV10."}], "notes": ["Where two minima follow each other on the path, the saddle between them wasn't located. They can differ in conformation or in bonding."], "states": [{"state": "the path's start", "is": "a minimum", "energy_eV": -0.49, "lengths_Å": {"H146–O107": 3.34, "H145–H146": 0.86, "H145–Mo76": 3.43, "O103–Mo67": 2.2, "O103–Mo75": 2.07, "C104–Mo84": 2.2, "C105–Mo71": 2.54, "C105–Mo84": 2.44, "C106–Mo71": 2.24, "O107–Mo75": 2.14, "O107–Mo76": 2.06, "F115–Mo83": 2.46}, "bonded_neighbours_Å": {"Mo67": "O103 2.20, O93 2.22, 10 Mo at 2.69 to 3.24", "Mo71": "C106 2.24, C105 2.54, 10 Mo at 2.65 to 3.26", "Mo75": "O103 2.07, O107 2.14, 10 Mo at 2.57 to 3.26", "Mo76": "O107 2.06, 10 Mo at 2.63 to 3.14", "Mo83": "F115 2.46, 10 Mo at 2.66 to 3.13", "Mo84": "C104 2.20, C105 2.44, 10 Mo at 2.48 to 3.23", "O103": "C104 1.40, Mo75 2.07, Mo67 2.20", "C104": "O103 1.40, C105 1.46, C112 1.50, Mo84 2.20", "C105": "H116 1.08, C106 1.46, C104 1.46, Mo84 2.44, Mo71 2.54", "C106": "O107 1.40, C105 1.46, C108 1.53, Mo71 2.24", "O107": "C106 1.40, Mo76 2.06, Mo75 2.14", "F115": "C112 1.41, Mo83 2.46", "H145": "H146 0.86, Mo77 1.89", "H146": "H145 0.86, Mo77 1.90"}, "bader_charges_e": {"Mo67": 0.44, "Mo71": 0.25, "Mo75": 0.53, "Mo76": 0.35, "Mo83": 0.17, "Mo84": 0.26, "O103": -1.12, "C104": 0.35, "C105": -0.23, "C106": 0.33, "O107": -1.13, "F115": -0.67, "H145": -0.07, "H146": -0.05, "sum over the atoms from the gas": -0.12}, "work_function_eV": 5.14, "dipole_e_Å": -0.26, "other_bonds_since_the_reactants": "Mo77–H145 and Mo77–H146 formed"}, {"state": "saddle 1", "is": "a saddle", "energy_eV": -0.41, "lengths_Å": {"H146–O107": 2.92, "H145–H146": 0.94, "H145–Mo76": 3.01, "O103–Mo67": 2.2, "O103–Mo75": 2.07, "C104–Mo84": 2.2, "C105–Mo71": 2.54, "C105–Mo84": 2.43, "C106–Mo71": 2.23, "O107–Mo75": 2.14, "O107–Mo76": 2.07, "F115–Mo83": 2.47}, "angles_deg": {"H145–H146–O107": 133, "Mo75–O107–H146": 133, "Mo76–O107–H146": 52}, "imaginary_wavenumber_per_cm": 317, "bonded_neighbours_Å": {"Mo67": "O103 2.20, O93 2.22, 10 Mo at 2.69 to 3.24", "Mo71": "C106 2.23, C105 2.54, 10 Mo at 2.65 to 3.25", "Mo75": "O103 2.07, O107 2.14, 10 Mo at 2.57 to 3.25", "Mo76": "O107 2.07, 10 Mo at 2.60 to 3.15", "Mo83": "F115 2.47, 10 Mo at 2.66 to 3.13", "Mo84": "C104 2.20, C105 2.43, 10 Mo at 2.49 to 3.22", "O103": "C104 1.40, Mo75 2.07, Mo67 2.20", "C104": "O103 1.40, C105 1.46, C112 1.50, Mo84 2.20", "C105": "H116 1.08, C106 1.46, C104 1.46, Mo84 2.43, Mo71 2.54", "C106": "O107 1.40, C105 1.46, C108 1.53, Mo71 2.23", "O107": "C106 1.40, Mo76 2.07, Mo75 2.14", "F115": "C112 1.40, Mo83 2.47", "H145": "H146 0.94, Mo77 1.82", "H146": "H145 0.94, Mo77 1.84"}, "bader_charges_e": {"Mo67": 0.44, "Mo71": 0.26, "Mo75": 0.54, "Mo76": 0.36, "Mo83": 0.18, "Mo84": 0.26, "O103": -1.12, "C104": 0.35, "C105": -0.24, "C106": 0.33, "O107": -1.13, "F115": -0.67, "H145": -0.1, "H146": -0.12}, "work_function_eV": 5.15, "dipole_e_Å": -0.27, "other_bonds_since_the_reactants": "Mo77–H145 and Mo77–H146 formed"}, {"state": "intermediate 1", "is": "a minimum", "energy_eV": -1.37, "lengths_Å": {"H146–O107": 2.69, "H145–H146": 2.65, "H145–Mo76": 3.6, "O103–Mo67": 2.19, "O103–Mo75": 2.07, "C104–Mo84": 2.2, "C105–Mo71": 2.52, "C105–Mo84": 2.41, "C106–Mo71": 2.26, "O107–Mo75": 2.13, "O107–Mo76": 2.08, "F115–Mo83": 2.53}, "bonded_neighbours_Å": {"Mo67": "O103 2.19, O93 2.22, 10 Mo at 2.68 to 3.23", "Mo71": "C106 2.26, C105 2.52, 10 Mo at 2.66 to 3.25", "Mo75": "O103 2.07, O107 2.13, 10 Mo at 2.56 to 3.25", "Mo76": "H146 1.86, O107 2.08, 10 Mo at 2.64 to 3.15", "Mo83": "F115 2.53, 10 Mo at 2.62 to 3.13", "Mo84": "C104 2.20, C105 2.41, 10 Mo at 2.48 to 3.23", "O103": "C104 1.40, Mo75 2.07, Mo67 2.19", "C104": "O103 1.40, C105 1.47, C112 1.50, Mo84 2.20", "C105": "H116 1.08, C106 1.46, C104 1.47, Mo84 2.41, Mo71 2.52", "C106": "O107 1.40, C105 1.46, C108 1.53, Mo71 2.26", "O107": "C106 1.40, Mo76 2.08, Mo75 2.13", "F115": "C112 1.40, Mo83 2.53", "H145": "Mo72 1.90, Mo77 1.97, Mo73 2.02", "H146": "Mo76 1.86, Mo77 1.88"}, "bader_charges_e": {"Mo67": 0.44, "Mo71": 0.25, "Mo75": 0.53, "Mo76": 0.5, "Mo83": 0.17, "Mo84": 0.27, "O103": -1.12, "C104": 0.35, "C105": -0.26, "C106": 0.33, "O107": -1.12, "F115": -0.67, "H145": -0.45, "H146": -0.43}, "work_function_eV": 5.22, "dipole_e_Å": -0.32, "other_bonds_since_the_reactants": "Mo72–H145, Mo73–H145, Mo76–H146, Mo77–H145 and Mo77–H146 formed"}, {"state": "intermediate 2", "is": "a minimum", "energy_eV": -1.16, "lengths_Å": {"H146–O107": 2.88, "H145–H146": 1.99, "H145–Mo76": 2.13, "O103–Mo67": 2.19, "O103–Mo75": 2.07, "C104–Mo84": 2.19, "C105–Mo71": 2.52, "C105–Mo84": 2.42, "C106–Mo71": 2.26, "O107–Mo75": 2.13, "O107–Mo76": 2.09, "F115–Mo83": 2.46}, "other_bonds_since_the_reactants": "Mo72–H145, Mo76–H146, Mo77–H145, Mo77–H146 and Mo81–H146 formed"}, {"state": "saddle 2", "is": "a saddle", "energy_eV": 0.81, "lengths_Å": {"H146–O107": 1.25, "H145–H146": 1.09, "H145–Mo76": 1.85, "O103–Mo67": 2.2, "O103–Mo75": 2.07, "C104–Mo84": 2.2, "C105–Mo71": 2.52, "C105–Mo84": 2.39, "C106–Mo71": 2.24, "O107–Mo75": 2.27, "O107–Mo76": 2.25, "F115–Mo83": 2.45}, "angles_deg": {"H145–H146–O107": 156, "Mo75–O107–H146": 126, "Mo76–O107–H146": 58}, "imaginary_wavenumber_per_cm": 1303, "bonded_neighbours_Å": {"Mo67": "O103 2.20, O93 2.22, 10 Mo at 2.69 to 3.25", "Mo71": "C106 2.24, C105 2.52, 10 Mo at 2.67 to 3.20", "Mo75": "O103 2.07, O107 2.27, 10 Mo at 2.56 to 3.20", "Mo76": "H145 1.85, H146 1.92, O107 2.25, 10 Mo at 2.63 to 3.14", "Mo83": "F115 2.45, 10 Mo at 2.65 to 3.12", "Mo84": "C104 2.20, C105 2.39, 10 Mo at 2.50 to 3.23", "O103": "C104 1.40, Mo75 2.07, Mo67 2.20", "C104": "O103 1.40, C105 1.46, C112 1.50, Mo84 2.20", "C105": "H116 1.08, C104 1.46, C106 1.47, Mo84 2.39, Mo71 2.52", "C106": "O107 1.43, C105 1.47, C108 1.54, Mo71 2.24", "O107": "H146 1.25, C106 1.43, Mo76 2.25, Mo75 2.27", "F115": "C112 1.41, Mo83 2.45", "H145": "Mo76 1.85", "H146": "O107 1.25, Mo76 1.92"}, "bader_charges_e": {"Mo67": 0.45, "Mo71": 0.27, "Mo75": 0.48, "Mo76": 0.29, "Mo83": 0.19, "Mo84": 0.27, "O103": -1.12, "C104": 0.36, "C105": -0.26, "C106": 0.25, "O107": -1.08, "F115": -0.67, "H145": -0.36, "H146": 0.38}, "work_function_eV": 5.11, "dipole_e_Å": -0.23}, {"state": "the path's end", "is": "a minimum", "energy_eV": -0.2, "lengths_Å": {"H146–O107": 0.98, "H145–H146": 3.53, "H145–Mo76": 1.99, "O103–Mo67": 2.22, "O103–Mo75": 2.09, "C104–Mo84": 2.19, "C105–Mo71": 2.52, "C105–Mo84": 2.4, "C106–Mo71": 2.23, "O107–Mo75": 2.3, "O107–Mo76": 2.24, "F115–Mo83": 2.46}, "bonded_neighbours_Å": {"Mo67": "O103 2.22, O93 2.22, 10 Mo at 2.69 to 3.26", "Mo71": "C106 2.23, C105 2.52, 10 Mo at 2.67 to 3.18", "Mo75": "O103 2.09, O107 2.30, 10 Mo at 2.60 to 3.17", "Mo76": "H145 1.99, O107 2.24, 10 Mo at 2.65 to 3.13", "Mo83": "F115 2.46, 10 Mo at 2.66 to 3.12", "Mo84": "C104 2.19, C105 2.40, 10 Mo at 2.48 to 3.23", "O103": "C104 1.40, Mo75 2.09, Mo67 2.22", "C104": "O103 1.40, C105 1.46, C112 1.50, Mo84 2.19", "C105": "H116 1.08, C104 1.46, C106 1.47, Mo84 2.40, Mo71 2.52", "C106": "O107 1.46, C105 1.47, C108 1.53, Mo71 2.23", "O107": "H146 0.98, C106 1.46, Mo76 2.24, Mo75 2.30", "F115": "C112 1.40, Mo83 2.46", "H145": "Mo77 1.88, Mo76 1.99, Mo72 2.06", "H146": "O107 0.98"}, "bader_charges_e": {"Mo67": 0.44, "Mo71": 0.27, "Mo75": 0.41, "Mo76": 0.33, "Mo83": 0.17, "Mo84": 0.27, "O103": -1.13, "C104": 0.35, "C105": -0.25, "C106": 0.2, "O107": -1.2, "F115": -0.67, "H145": -0.47, "H146": 0.65}, "work_function_eV": 4.98, "dipole_e_Å": -0.12, "other_bonds_since_the_reactants": "Mo72–H145 and Mo77–H145 formed"}, {"state": "the surface after the step", "is": "a minimum", "lengths_Å": {"H145–Mo76": 2.0}, "bonded_neighbours_Å": {"Mo67": "O93 2.17, 10 Mo at 2.66 to 3.23", "Mo71": "10 Mo at 2.62 to 3.13", "Mo75": "10 Mo at 2.63 to 3.11", "Mo76": "H145 2.00, 10 Mo at 2.60 to 3.13", "Mo83": "10 Mo at 2.59 to 3.06", "Mo84": "10 Mo at 2.62 to 3.14", "H145": "Mo77 1.93, Mo76 2.00, Mo72 2.06"}, "bader_charges_e": {"Mo67": 0.22, "Mo71": -0.03, "Mo75": -0.05, "Mo76": 0.13, "Mo83": 0.04, "Mo84": -0.04, "H145": -0.48}, "work_function_eV": 4.94, "dipole_e_Å": -0.08, "other_bonds_since_the_reactants": "Mo72–H145, Mo77–H145 and Mo88–F125 formed"}, {"state": "the leaving gas", "is": "a molecule of C₅H₂O₂F₆", "lengths_Å": {"H146–O107": 1.01}, "bonded_neighbours_Å": {"O103": "C104 1.23", "C104": "O103 1.23, C105 1.43, C112 1.54", "C105": "H116 1.08, C106 1.36, C104 1.43", "C106": "O107 1.31, C105 1.36, C108 1.52", "O107": "H146 1.01, C106 1.31", "F115": "C112 1.32", "H146": "O107 1.01"}, "bader_charges_e": {"O103": -1.15, "C104": 1.0, "C105": 0.01, "C106": 0.7, "O107": -1.16, "F115": -0.67, "H146": 0.65}, "homo_lumo_gap_eV": {"r²SCAN+rVV10": 3.76}}], "vibrations_at_its_top": {"method": "r²SCAN+rVV10, harmonic, with imaginary wavenumbers written as negative", "moving_atoms": "C5H3F7O2", "zero_point_energy_less_the_reactants_eV": 0.09, "wavenumbers_per_cm": [3191, 1712, 1485, 1405, 1275, 1249, 1214, 1196, 1191, 1156, 1105, 1077, 1033, 981, 960, 923, 889, 772, 769, 750, 708, 684, 662, 624, 588, 573, 533, 510, 504, 496, 459, 402, 382, 368, 365, 353, 346, 316, 308, 257, 229, 207, 170, 151, 126, 107, 101, 97, 82, 56, -1304]}, "positions_Å": {"saddle 2": "Mo67 6.11 6.46 12.67; Mo71 8.03 1.66 12.72; Mo75 5.59 3.74 12.69; Mo76 5.33 1.03 12.58; Mo83 8.80 7.04 12.61; Mo84 8.52 4.30 12.67; O103 6.20 4.94 14.27; C104 7.51 4.61 14.61; C105 7.89 3.20 14.71; C106 7.05 2.00 14.71; O107 5.67 2.28 14.42; C108 7.12 1.10 15.95; F109 5.91 0.95 16.51; F110 7.93 1.58 16.89; F111 7.55 -0.15 15.65; C112 8.03 5.58 15.63; F113 7.13 5.92 16.53; F114 9.12 5.16 16.26; F115 8.40 6.78 15.01; H116 8.80 3.06 15.28; H145 4.83 0.16 14.14; H146 5.10 1.16 14.48", "the surface after the step": "Mo67 6.09 6.47 12.66; Mo71 8.04 1.66 12.57; Mo72 7.62 -1.05 12.55; Mo75 5.76 3.77 12.58; Mo76 5.43 1.05 12.59; Mo77 4.98 -1.63 12.57; Mo83 8.77 7.01 12.51; Mo84 8.37 4.33 12.58; H145 6.02 -0.49 13.73"}}], "rates": {"about": "Rates are by transition-state theory, from each named method's energies on r²SCAN+rVV10's structures, with a value for each temperature. The spread is the range of the methods' logarithms. rev-vdW-DF2 and optB88-vdW are close kin, so their agreement shows little. Gases are ideal, with their translation, rigid rotation, symmetry number and spin. Calculated vibrations are r²SCAN+rVV10's harmonic ones, of the whole molecule and of the surface's light atoms that it engages. A small imaginary one counts as real, and any under 50 cm⁻¹ is raised to that. Every site is taken to cover 0.2 nm², to match the calculated one, to ignore its neighbours and to trap each molecule that strikes it while it's empty. Desorption follows from that by detailed balance. “At once” marks a constant over kT/h, about 10¹³ s⁻¹, where this theory fails and no spread is given. A reaction's rate is how fast an unreacted site is converted for good, if that were its only reaction. A layer's group that leaves as a molecule counts as lost only once it's in the gas. The rate includes the wait for a molecule, so it can't exceed the collisions, and methods that all reach that limit may still differ on the barrier. Tunnelling, other conformers and a weakly bound molecule's free gliding are left out, so the spread isn't the whole error. These are single steps on an ideal face, and not rates of growth.", "celsius": [150, 250, 350, 450], "gas_pressure_Pa": 10, "log10_collisions_with_a_site_per_second": [5.3, 5.2, 5.2, 5.1], "the_whole_molecule": {"vibrations": "calculated", "entropy_of_adsorption_J_per_mol_K_at_250_C_and_1_bar": -118, "desorption": {"log10_prefactor_per_second_at_250_C": 15.2, "arrhenius_activation_energy_eV_at_250_C": {"r²SCAN+rVV10": 0.42, "rev-vdW-DF2": 0.28, "optB88-vdW": 0.22}, "log10_rate_constant_per_second": {"r²SCAN+rVV10": [10.2, 11.1, 11.8, 12.2], "rev-vdW-DF2": [11.8, 12.4, 12.9, 13.2], "optB88-vdW": [12.5, 13.0, "at once", "at once"], "spread": [2.3, 1.9, null, null]}}, "log10_share_of_sites_taken_if_it_did_not_react": {"r²SCAN+rVV10": [-4.9, -5.9, -6.6, -7.1], "rev-vdW-DF2": [-6.5, -7.2, -7.7, -8.0], "optB88-vdW": [-7.2, -7.8, -8.2, -8.4], "spread": [2.3, 1.9, 1.6, 1.3]}}, "reactions": [{"equation": "C₅HF₆O₂* + H₂ → Hhfac + H*", "note": "Its path passes through a minimum at -1.37 eV in r²SCAN+rVV10, and its rate includes the wait there, with another state's vibrations standing in for that minimum's.", "vibrations": "calculated", "over_its_transition_state_from_the_bound_molecule": {"log10_prefactor_per_second_at_250_C": 12.3, "arrhenius_activation_energy_eV_at_250_C": {"r²SCAN+rVV10": 1.26, "rev-vdW-DF2": 1.24, "optB88-vdW": 1.28}, "log10_rate_constant_per_second": {"r²SCAN+rVV10": [-2.7, 0.2, 2.1, 3.5], "rev-vdW-DF2": [-2.4, 0.4, 2.3, 3.7], "optB88-vdW": [-2.9, 0.0, 2.0, 3.4], "spread": [0.5, 0.4, 0.3, 0.3]}}, "log10_reverse_rate_constant_per_second": {"r²SCAN+rVV10": [2.5, 4.6, 6.0, 7.0], "rev-vdW-DF2": [3.2, 5.1, 6.4, 7.4], "optB88-vdW": [3.0, 5.0, 6.3, 7.3], "spread": [0.7, 0.5, 0.4, 0.4]}, "desorption_of_its_by_product": {"log10_prefactor_per_second_at_250_C": 21.0, "arrhenius_activation_energy_eV_at_250_C": {"r²SCAN+rVV10": 3.23, "rev-vdW-DF2": 2.54, "optB88-vdW": 2.73}, "log10_rate_constant_per_second": {"r²SCAN+rVV10": [-17.5, -10.1, -5.1, -1.6], "rev-vdW-DF2": [-9.4, -3.5, 0.4, 3.2], "optB88-vdW": [-11.6, -5.4, -1.2, 1.9], "spread": [8.1, 6.6, 5.5, 4.8]}}, "log10_chance_that_a_colliding_molecule_reacts_before_it_leaves": {"r²SCAN+rVV10": [-32.9, -25.7, -20.8, -17.3], "rev-vdW-DF2": [-26.8, -20.7, -16.6, -13.7], "optB88-vdW": [-30.1, -23.3, -18.8, -15.6], "spread": [6.1, 5.0, 4.2, 3.6]}, "log10_rate_per_site_per_second": {"r²SCAN+rVV10": [-33.4, -23.0, -16.1, -12.2], "rev-vdW-DF2": [-24.8, -16.2, -11.5, -8.5], "optB88-vdW": [-27.3, -18.4, -13.7, -10.4], "spread": [8.6, 6.8, 4.6, 3.7]}}]}, "notes_on_the_results": {"doubts": ["The layer is crowded, in that its weakest molecule gains 1.4 eV less than a lone one in r²SCAN+rVV10. Any one molecule's loss can relieve that, so a fast loss may only thin the layer."]}, "run_times": ["r²SCAN+rVV10 relaxation, with the learned potential PET-MAD choosing the steps, 6 runs (131 to 146 atoms): 293 to 1,698 s each on 16 vCPUs (AMD EPYC, Intel Xeon).", "r²SCAN+rVV10 single point, with a search for lower electronic states, 12 runs (131 to 146 atoms): 1,336 to 9,549 s each on 16 vCPUs (AMD EPYC, Intel Xeon).", "r²SCAN+rVV10 relaxation of a molecule in the DFT code, with the learned potential PET-MAD choosing the steps, 2 runs (2 to 15 atoms): 11 to 89 s each on 8 vCPUs (AMD EPYC, Intel Xeon).", "r²SCAN+rVV10 single point of a molecule in the DFT code, with a search for lower electronic states, 2 runs (2 to 15 atoms): 14 to 85 s each on 8 vCPUs (AMD EPYC, Intel Xeon).", "search for the step's paths with the learned potential PET-MAD and D3(BJ) (146 atoms): 5,488 s on 32 vCPUs (AMD EPYC).", "r²SCAN+rVV10 search for saddles and their ends in the DFT code, with the learned potential PET-MAD choosing the steps (146 atoms): 4,864 s on 16 vCPUs (AMD EPYC).", "r²SCAN+rVV10 search for saddles and their ends in the DFT code, with the learned potential PET-MAD choosing the steps, 2 runs (146 atoms): 368 to 1,084 s each on one H100.", "anneals by molecular dynamics, and relaxations with a learned potential, and not DFT (131 atoms): 88 s on one shared H100.", "rev-vdW-DF2 single point of a molecule in the DFT code, with a search for lower electronic states, 2 runs (2 to 15 atoms): 11 to 30 s each on 8 vCPUs (AMD EPYC).", "optB88-vdW single point of a molecule in the DFT code, with a search for lower electronic states, 2 runs (2 to 15 atoms): 9 to 30 s each on 8 vCPUs (AMD EPYC).", "RPBE single point of a molecule in the DFT code, with a search for lower electronic states, 2 runs (2 to 15 atoms): 6 to 20 s each on 8 vCPUs (AMD EPYC).", "rev-vdW-DF2 single point, with a search for lower electronic states (144 atoms): 715 s on 16 vCPUs (AMD EPYC).", "optB88-vdW single point, with a search for lower electronic states (144 atoms): 823 s on 16 vCPUs (AMD EPYC).", "RPBE single point, with a search for lower electronic states (144 atoms): 1,884 s on 16 vCPUs (Intel Xeon).", "rev-vdW-DF2 single points on 6 structures in the DFT code, with a search for lower electronic states (146 atoms): 6,982 s on 16 vCPUs (Intel Xeon).", "optB88-vdW single points on 6 structures in the DFT code, with a search for lower electronic states (146 atoms): 4,322 s on 16 vCPUs (AMD EPYC).", "RPBE single points on 6 structures in the DFT code, with a search for lower electronic states (146 atoms): 4,249 s on 16 vCPUs (AMD EPYC).", "r²SCAN+rVV10 force constants by finite differences in the DFT code, 11 runs (131 to 146 atoms): 687 to 17,791 s each on 16 vCPUs (AMD EPYC, Intel Xeon).", "r²SCAN+rVV10 force constants by finite differences in the DFT code, 2 runs (2 to 15 atoms): 23 to 486 s each on 8 vCPUs (AMD EPYC)."]}